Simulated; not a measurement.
{"defect": "one of the stack's own Si–Si bonds", "passivant": "2 H", "place": "1.6 Å into the Si₀.₇₅Ge₀.₂₅ from interface 1, strained Si₀.₇₅Ge₀.₂₅(001) under SiO₂", "stack": "SiO₂ on strained Si₀.₇₅Ge₀.₂₅(001)", "series": ["the passivants of one bond (at Si89–Si104, one of the stack's own Si–Si bonds) in a stack of SiO₂ on strained Si₀.₇₅Ge₀.₂₅(001), by the passivant"], "model": "The clean cell has 208 atoms and is 10.9 × 10.9 Å in the plane. It repeats 18 Å of Si₀.₇₅Ge₀.₂₅ and 12 Å of amorphous SiO₂, with no vacuum. In the plane the Si₀.₇₅Ge₀.₂₅ has r²SCAN's lattice constant of Si (a = 5.444 Å). The alloy is ordered, but its atoms that bond to the film's anions are all Si, and so are those that bear H. Its band edges are those of a 16-atom cell of another order, which in r²SCAN lay within 0.06 eV (about 10% of the gap) of the mean of six random 64-atom ones. The film is one small, fully bonded network of about 2.2 g/cm³, which stands in for the glass. The channel's atoms with one, two and three bonds to O number 2, 5 and 2 at interface 1, and 2, 5 and 0 at interface 2. The cell has the bonds of a model of SiO₂ on Si(001). That is one of 48 networks that were annealed by switching bonds under a model of springs, with six H atoms on chosen sorts of site. The learned potential PET-MAD relaxed the lowest, and r²SCAN chose among eight for a low energy, a clean gap, a small field in the channel and a usual density. The cell was aged until 47 anneals and pushes with PET-MAD proposed nothing that r²SCAN put 0.01 eV lower. r²SCAN then relaxed its atoms and its period. A real interface has many local structures, and this is only one. The disorder of so small a cell leaves a built-in field of about 0.5 V/nm in the film, in HSE06, which shifts its levels with depth. The alloy's order has two planes of pure Si and two of half Ge in turn, which a trend with depth will follow. The three planes beside interface 2 have no Ge.", "method": "Plane-wave PAW DFT in our DFT code, with waves that fade out about a cutoff of 510 eV and end at 561, the one k-point (¼, ¼, ¼) and 0.01 eV of Gaussian smearing. The meta-GGA r²SCAN and the screened hybrid HSE06 each relaxed all the atoms, at a fixed lattice. The learned potential PET-MAD, which knows no charge, relaxed 44 starts of the bare defect and 100 with the passivant, and proposed their forms. Rough neutral single points, and then the relaxed states' orbitals, suggested which charges could be stable with the Fermi level between about -1.6 and 2.5 eV on HSE06's scale below. No charge past ±4 was tried, nor past ±2 in a cell that differs from the clean one only by an O atom or an added H. r²SCAN relaxed the likeliest forms, and any that were built by rule, with the charge +2, +1 or 0 when bare and +4, +2, +1 or 0 with the passivant. In each charge that the bare defect or the passivated one held, it also relaxed any new form among the lowest two that another learned potential found from those forms and 32 or more distortions. For the bare and the passivated defect that search had two rounds, whose starts and forms are counted together, repeats included. The second had more and other distortions, and handed up to twice as many forms to r²SCAN. HSE06 relaxed the lowest of them, and further starts. Each charge's lowest state was then solved again with a free spin and a search for lower electronic states. A charge counts only if it stays at the defect, and its periodic images are removed by this study's own solution of Komsa and Pasquarello's model for layered dielectrics. The single points are only of the charges that HSE06 holds. So small a cell can't show a shallow level. A layer's band edges are calculated apart, in the same functional on a k-mesh, and lined up by the potential at its inner atoms. They are the bulk material's, and lack a thin layer's confinement, though a monolayer's are those of the lone sheet. A crystal's have r²SCAN's shift from spin–orbit coupling, which nothing else has, and a glass's lie in the tails of its bands. No energy has vibrations or temperature.", "known_errors": "Against 10 measured activation energies of H₂'s reaction with dangling bonds and of the H's loss, with zero-point terms, HSE06 was 0.35 eV off on average (16% of their size). That missed our marks, but beat predicting no change between like cases. The others' mean misses were: HISS 0.36 eV (17%), r²SCAN 0.39 eV (18%). At the Si and Ge of a channel, its barriers counted from H₂ in the gas were on average 0.33 eV too low (21%), and its energies to free an H atom 0.48 eV too high (18%). Some of the measured barriers count from H₂ dissolved in the oxide, which could move that first error by 0.1 eV (6%) either way. Those are all in Si, SiGe, SiC or SiO₂, and no other material's, passivant's or step's energy was checked. r²SCAN's anharmonic X–H stretches were on average 2.6% from 12 measured ones, some of them on free surfaces. That failed our check, as it did no better between like cases than predicting no change. Against 10 measured levels of dangling bonds at Si and SiC under SiO₂, HSE06 was 0.58 eV off on average (28% of the gap). That failed our check, as it did no better between like cases than predicting no change. On Si its +1/0 levels were on average 0.31 eV too low (28%), and its 0/−1 levels 0.13 eV too high (12%). On SiC those of a C adatom over a second-layer C, which may not be the measured centre, were 2.01 eV too high (62%). Against 46 measured levels of main-group defects in bulk crystals, placed in the middle of such stacks' channels, HSE06 gave a value for 43, and was 0.13 eV off on average (7% of the gap). That missed our marks, but beat predicting no change between like cases. Against 24 measured levels of transition metals placed likewise, HSE06 was 0.18 eV off on average (13% of the gap). That passed our check. Against 9 measured levels in insulators, which are less surely assigned, HSE06 gave a value for 7, and was 0.54 eV off on average (8% of the insulator's calculated gap), mostly too low. That missed our marks, but beat predicting no change between like cases. Against 36 measured valence offsets at insulators, HSE06 was 0.73 eV off on average (36% of their size), mostly too low. That missed our marks, but beat predicting no change between like cases. HSE06's isotropic hyperfine couplings were a median of 22% from 9 measured ones. That missed our marks, but beat predicting no change between like cases. A 4×4 k-mesh moved r²SCAN's formation energies of seven defects by up to 0.03 eV (about 1%) in a stack on Si that is 12 Å wide, and a Si vacancy's by 0.18 eV (about 5%) in one of 11 Å. The search for forms had one round unless the method says two, and it can miss a lower one, above all in a glass. After one round, a harder search put some charge over 0.1 eV lower in r²SCAN in 18 of 70 random defects, by 0.55 eV on average (19% of those formation energies) and up to 1.3. After two, a third round did so in 8 of 50 others, by 0.47 eV on average (23% of those formation energies) and up to 1.0. A state with fewer than two unpaired electrons had our DFT code's light search for lower electronic states, and its standard one lowered none of 180 such states. In 139 defects, VASP's r²SCAN levels on the same structures differed by 0.02 eV on average (0.8% of the first layer's HSE06 gap). In 73 cases drawn at random, a wider search from another seed found a passivated form over 0.1 eV lower in r²SCAN for 21, by up to 3.44 eV (74% of its binding energy). In 69 cases, VASP's r²SCAN binding energy on the same structures differed by 0.03 eV on average (0.5%).", "notes": ["In HSE06's charge +2 and +1 the named bond is still whole, and another has broken.", "The lone interstitial: In HSE06's charge +1 it brings the new bonds Si55–H209 and Ge61–H209. In HSE06's charge −1 it brings the new bond Si64–H209.", "At a level outside the gap of Si₀.₇₅Ge₀.₂₅, one of the two charges would in time give its carrier to those bands. It stays at the defect here, since this thin cell's gap is wider or its own atoms hold it.", "With the passivant: In HSE06 these atoms have left their sites in the clean stack, by up to 1.6 Å: in charge 0, Si104. The energies and levels of such a charge include that rearrangement.", "With the passivant: In charge +1 it lies 0.4 Å into the Si₀.₇₅Ge₀.₂₅ from interface 1, strained Si₀.₇₅Ge₀.₂₅(001) under SiO₂.", "With the passivant: In charge 0 it lies 0.6 Å into the Si₀.₇₅Ge₀.₂₅ from interface 1, strained Si₀.₇₅Ge₀.₂₅(001) under SiO₂."], "conventions": "Edges, levels and orbitals count from each functional's own valence edge of Si₀.₇₅Ge₀.₂₅, where that layer comes nearest to the bare defect, though a lone interstitial inside that layer counts from the edge at its own place. A built-in field makes that edge vary with depth, which moves any energy that changes the charge. A binding energy is what it takes to remove the passivant, and a reaction energy is negative where passivation gives energy off. An energy at an edge or at mid-gap has the Fermi level there in Si₀.₇₅Ge₀.₂₅, and each defect in its lowest held charge. Atoms keep their numbers in the clean stack, added ones follow those, and z runs across the layers. Each near atom is at its periodic image nearest the defect, so a bond may cross the cell's edge. An IAO charge is an atom's charge in our DFT code's intrinsic atomic orbitals.", "band_edges_eV": {"HSE06": {"Si₀.₇₅Ge₀.₂₅": {"valence": 0.0, "conduction": 0.91}, "amorphous SiO₂": {"valence": -3.74, "conduction": 3.73}}, "HISS": {"Si₀.₇₅Ge₀.₂₅": {"valence": 0.0, "conduction": 1.17}, "amorphous SiO₂": {"valence": -4.26, "conduction": 4.28}}, "TASK": {"Si₀.₇₅Ge₀.₂₅": {"valence": 0.0, "conduction": 0.84}, "amorphous SiO₂": {"valence": -3.56, "conduction": 4.93}}, "r²SCAN": {"Si₀.₇₅Ge₀.₂₅": {"valence": 0.0, "conduction": 0.57}, "amorphous SiO₂": {"valence": -3.14, "conduction": 3.22}}, "G₀W₀ from HSE06, in the bulk crystal, on HSE06's scale, with no like correction to the defect's levels": {"known_error": "G₀W₀'s edges aren't shown to be better than the hybrids'. It has no vertex terms or vibrations, its gap of Si is 1.41 eV, or 26% over the 1.12 measured at room temperature, and a start from r²SCAN made seven crystals' gaps 6 to 15% narrower.", "Si₀.₇₅Ge₀.₂₅": {"valence": -0.55, "conduction": 0.63}}}, "binding_energy_eV": {"against 2 free H atoms": {"with both in charge +2": {"HSE06": 4.26, "HISS": 4.36, "r²SCAN": 4.47}, "with both in charge +1": {"HSE06": 4.75, "HISS": 4.93, "r²SCAN": 4.94}, "with both in charge 0": {"HSE06": 4.29, "HISS": 4.45, "r²SCAN": 4.48}, "at the valence edge": {"HSE06": 4.29, "HISS": 4.45, "r²SCAN": 4.48}, "at mid-gap": {"HSE06": 4.29, "HISS": 4.45, "r²SCAN": 4.48}, "at the conduction edge": {"HSE06": 4.29, "HISS": 4.45, "r²SCAN": 4.48}}, "against 2 separate atoms of interstitial H, as found at one place 8.3 Å into the Si₀.₇₅Ge₀.₂₅": {"at the valence edge, where HSE06 gives that the charge +1": {"HSE06": 1.97, "r²SCAN": 2.38}, "at mid-gap, where HSE06 gives that the charge −1": {"HSE06": 2.88, "r²SCAN": 2.8}, "at the conduction edge, where HSE06 gives that the charge −1": {"HSE06": 1.97, "r²SCAN": 2.23}}}, "reaction_energy_at_mid-gap_eV": {"exchanging atoms with H₂ molecules": {"HSE06": 0.24, "HISS": 0.08, "r²SCAN": 0.19}}, "effect on the gap of Si₀.₇₅Ge₀.₂₅": {"bare, it is neutral across the gap; with the passivant, it is neutral across the gap": ["HSE06", "HISS", "TASK", "r²SCAN"]}, "lowest_held_charges_as_the_Fermi_level_rises_through_that_gap": {"bare": {"HSE06": ["0"], "HISS": ["0"], "TASK": ["0"], "r²SCAN": ["0"]}, "passivated": {"HSE06": ["0"], "HISS": ["0"], "TASK": ["0"], "r²SCAN": ["0"]}}, "charge_transition_levels_eV": {"bare": {"+2/+1, which are never the lowest together in HSE06": {"HSE06": -0.3, "HISS": -0.19, "TASK": -0.76, "r²SCAN": -0.55}, "+2/0": {"HSE06": -0.71, "HISS": -0.61, "TASK": -1.23, "r²SCAN": -0.93}, "+1/0, which are never the lowest together in HSE06": {"HSE06": -1.12, "HISS": -1.02, "TASK": -1.71, "r²SCAN": -1.32}}, "passivated": {"+2/+1": {"r²SCAN": -1.02}, "+1/0": {"HSE06": -0.67, "HISS": -0.54, "TASK": -0.89, "r²SCAN": -0.86}}}, "agreement_of_the_functionals": {"spread_of_the_binding_energy_at_mid-gap": "0.19 eV, or 4% of HSE06's binding energy", "all_give_the_reaction_with_the_elements_one_sign": true}, "bare_at_mid-gap_in_HSE06": [{"charge": "0", "net_spin_moment_mu_B": 0, "atoms": [{"atom": "Si89", "bonds_angstrom": {"O107": 1.637, "Si83": 2.313, "Si104": 2.333, "Si86": 2.338}, "bond_angles_degrees": [101.9, 103.6, 106.2, 111.6, 112.7, 119.8], "iao_charge": 0.47, "iao_charge_in_the_clean_stack": 0.47}, {"atom": "Si104", "bonds_angstrom": {"O196": 1.64, "O144": 1.649, "Si96": 2.308, "Si89": 2.333}, "bond_angles_degrees": [104.4, 107.1, 107.2, 108.5, 109.8, 119.6], "iao_charge": 1.03, "iao_charge_in_the_clean_stack": 1.03}], "distances_across_the_defect_angstrom": {"Si89–Si104": 2.33}, "largest_move_of_a_host_atom_angstrom": {"within 5 Å": 0.0, "beyond": 0.01}, "included_correction_for_periodic_images_eV": 0.0}], "passivated_in_HSE06": [{"charge": "+2", "net_spin_moment_mu_B": 0, "atoms": [{"atom": "H209", "bonds_angstrom": {"Si105": 1.599, "Ge103": 1.69}, "bond_angles_degrees": [142.7], "iao_charge": -0.15}, {"atom": "H210", "bonds_angstrom": {"Si89": 1.475}, "iao_charge": -0.08}, {"atom": "Si89", "bonds_angstrom": {"H210": 1.475, "O107": 1.748, "Si83": 2.296, "Si104": 2.326}, "bond_angles_degrees": [97.3, 101.1, 106.2, 106.6, 111.8, 130.2], "iao_charge": 0.44, "iao_charge_in_the_clean_stack": 0.47}, {"atom": "Si104", "bonds_angstrom": {"O196": 1.629, "O144": 1.645, "Si96": 2.29, "Si89": 2.326}, "bond_angles_degrees": [107.7, 108.7, 109.2, 109.3, 109.3, 112.5], "iao_charge": 1.06, "iao_charge_in_the_clean_stack": 1.03}, {"atom": "Si86", "bonds_angstrom": {"O107": 1.825, "Si94": 2.316, "Si73": 2.336, "Si78": 2.391}, "bond_angles_degrees": [94.0, 106.1, 108.8, 110.3, 116.1, 121.1], "iao_charge": 0.42, "iao_charge_in_the_clean_stack": -0.05}, {"atom": "Ge103", "bonds_angstrom": {"H209": 1.69, "Si96": 2.398, "Ge95": 2.463, "Si125": 2.495}, "bond_angles_degrees": [87.8, 97.6, 98.6, 111.1, 126.4, 128.0], "iao_charge": 0.06, "iao_charge_in_the_clean_stack": -0.24}, {"atom": "Si105", "bonds_angstrom": {"H209": 1.599, "O174": 1.607, "O200": 1.611, "Si100": 2.283}, "bond_angles_degrees": [98.2, 104.2, 104.4, 105.1, 110.3, 131.2], "iao_charge": 1.27, "iao_charge_in_the_clean_stack": 1.06}], "distances_across_the_defect_angstrom": {"Si89–Si104": 2.33}, "new_bonds_angstrom": {"Si86–O107": 1.83, "Si89–H210": 1.48, "Ge103–H209": 1.69, "Si105–H209": 1.6}, "broken_bonds_angstrom": {"Si86–Si89": 3.15, "Ge103–Si105": 3.12}, "largest_move_of_a_host_atom_angstrom": {"within 5 Å": 1.32, "beyond": 0.38}, "included_correction_for_periodic_images_eV": 0.21}, {"charge": "+1", "net_spin_moment_mu_B": 1, "atoms": [{"atom": "H209", "bonds_angstrom": {"Si125": 1.46}, "iao_charge": -0.21}, {"atom": "H210", "bonds_angstrom": {"Si89": 1.476}, "iao_charge": -0.08}, {"atom": "Si89", "bonds_angstrom": {"H210": 1.476, "O107": 1.756, "Si83": 2.299, "Si104": 2.337}, "bond_angles_degrees": [96.5, 101.0, 104.4, 109.7, 111.8, 130.0], "iao_charge": 0.43, "iao_charge_in_the_clean_stack": 0.47}, {"atom": "Si104", "bonds_angstrom": {"O196": 1.632, "O144": 1.65, "Si96": 2.298, "Si89": 2.337}, "bond_angles_degrees": [106.8, 107.4, 108.7, 110.4, 111.1, 112.2], "iao_charge": 1.06, "iao_charge_in_the_clean_stack": 1.03}, {"atom": "Ge103", "bonds_angstrom": {"Si96": 2.331, "Ge95": 2.406, "Si105": 2.409}, "bond_angles_degrees": [103.2, 112.6, 115.2], "iao_charge": -0.13, "iao_charge_in_the_clean_stack": -0.24}, {"atom": "Si86", "bonds_angstrom": {"O107": 1.822, "Si94": 2.309, "Si73": 2.33, "Si78": 2.395}, "bond_angles_degrees": [94.4, 106.4, 108.3, 109.5, 115.8, 122.3], "iao_charge": 0.42, "iao_charge_in_the_clean_stack": -0.05}, {"atom": "Si125", "bonds_angstrom": {"H209": 1.46, "O201": 1.613, "O191": 1.632, "O152": 1.64}, "bond_angles_degrees": [105.9, 107.4, 107.9, 110.0, 110.6, 114.6], "iao_charge": 1.59, "iao_charge_in_the_clean_stack": 1.51}], "distances_across_the_defect_angstrom": {"Si89–Si104": 2.34}, "new_bonds_angstrom": {"Si86–O107": 1.82, "Si89–H210": 1.48, "Si125–H209": 1.46}, "broken_bonds_angstrom": {"Si86–Si89": 3.16, "Ge103–Si125": 3.32}, "largest_move_of_a_host_atom_angstrom": {"within 5 Å": 1.36, "beyond": 0.58}, "hirshfeld_spins": {"Ge103": 0.5}, "hyperfine_couplings_MHz": [{"atom": "Ge103", "isotope": "Ge-73", "isotropic": -125.8, "principal_values": [-181.0, -98.6, -97.8]}, {"atom": "Si100", "isotope": "Si-29", "isotropic": -39.5, "principal_values": [-48.0, -35.8, -34.6]}, {"atom": "Si87", "isotope": "Si-29", "isotropic": -31.5, "principal_values": [-42.4, -26.6, -25.6]}, {"atom": "H209", "isotope": "H-1", "isotropic": 28.3, "principal_values": [24.0, 26.1, 34.7]}], "included_correction_for_periodic_images_eV": 0.03}, {"charge": "0", "net_spin_moment_mu_B": 0, "atoms": [{"atom": "H209", "bonds_angstrom": {"Si104": 1.453}, "iao_charge": -0.18}, {"atom": "H210", "bonds_angstrom": {"Si89": 1.49}, "iao_charge": -0.14}, {"atom": "Si89", "bonds_angstrom": {"H210": 1.49, "O107": 1.621, "Si83": 2.299, "Si86": 2.315}, "bond_angles_degrees": [104.0, 106.5, 110.5, 110.5, 111.7, 113.5], "iao_charge": 0.7, "iao_charge_in_the_clean_stack": 0.47}, {"atom": "Si104", "bonds_angstrom": {"H209": 1.453, "O144": 1.639, "O196": 1.648, "Ge103": 2.33}, "bond_angles_degrees": [102.4, 106.1, 106.1, 109.6, 115.5, 116.6], "iao_charge": 1.18, "iao_charge_in_the_clean_stack": 1.03}, {"atom": "Ge95", "bonds_angstrom": {"Si84": 2.371, "Si85": 2.376, "Si98": 2.394, "Si96": 2.445}, "bond_angles_degrees": [95.3, 102.7, 103.0, 106.3, 114.1, 135.3], "iao_charge": -0.21, "iao_charge_in_the_clean_stack": -0.18}, {"atom": "Ge103", "bonds_angstrom": {"Si104": 2.33, "Si105": 2.349, "Si96": 2.385, "Si125": 2.399}, "bond_angles_degrees": [97.1, 100.3, 105.6, 111.6, 117.4, 120.1], "iao_charge": -0.39, "iao_charge_in_the_clean_stack": -0.24}, {"atom": "Si96", "bonds_angstrom": {"Ge103": 2.385, "Si87": 2.401, "Si88": 2.412, "Ge95": 2.445}, "bond_angles_degrees": [95.6, 106.6, 107.7, 108.1, 110.1, 127.0], "iao_charge": 0.06, "iao_charge_in_the_clean_stack": -0.08}], "distances_across_the_defect_angstrom": {"Si89–Si104": 3.86}, "new_bonds_angstrom": {"Si89–H210": 1.49, "Ge95–Si96": 2.45, "Ge103–Si104": 2.33, "Si104–H209": 1.45}, "broken_bonds_angstrom": {"Si89–Si104": 3.86, "Ge95–Ge103": 3.58, "Si96–Si104": 3.75}, "largest_move_of_a_host_atom_angstrom": {"within 5 Å": 1.63, "beyond": 0.41}, "included_correction_for_periodic_images_eV": 0.0, "near_atoms_angstrom": {"Si104": [-0.76, -0.32, 1.1], "O144": [-1.0, 1.05, 0.22], "O196": [0.76, -0.96, 1.01], "H210": [0.37, -0.39, -1.59], "Si89": [1.35, 0.65, -1.99], "O107": [2.03, 1.37, -0.7], "H209": [-0.96, 0.05, 2.49], "Si101": [-2.09, 2.17, -0.29], "Ge103": [-2.1, -2.15, 0.57], "Si131": [1.39, -2.23, 1.81], "Si97": [2.19, 2.8, 0.01], "Si96": [-1.84, -2.48, -1.78], "Si86": [0.2, 2.2, -3.26], "Si87": [-2.59, -0.54, -2.98], "O173": [-0.02, 2.22, 3.42], "O174": [-3.69, 0.14, 2.12], "Si83": [2.94, -0.51, -3.18], "Si88": [0.14, -3.26, -2.92], "Si125": [-1.25, -3.77, 2.11], "Si105": [-4.14, -1.23, 1.3], "O179": [0.05, -0.14, 4.59], "Si134": [1.62, -0.41, 4.28], "Si122": [-0.77, 1.26, 4.51], "O169": [-2.32, 0.99, 4.2], "Si135": [-3.79, 0.6, 3.66], "Ge95": [-3.57, -4.19, -1.98], "Si85": [-2.45, 4.95, -3.14], "Si84": [-5.24, -3.1, -3.25], "Si98": [-5.09, -5.26, -0.47]}}], "hydrogen's_vibrations_in_r²SCAN": {"charge": "0", "stretches_with_only_that_bond's_atoms_moving_per_cm": [{"bond": "Si89–H210", "length_angstrom": 1.49, "with_H": {"harmonic": 2155, "anharmonic_fundamental": 2077}, "with_D": {"harmonic": 1551, "anharmonic_fundamental": 1510}}], "harmonic_modes_of_its_H_with_all_other_atoms_held_per_cm": [661, 755, 808, 838, 2122, 2396], "their_zero_point_energy_eV": {"H": 0.47, "D": 0.332}}, "higher_forms_with_the_passivant": {"charge +2": {"r²SCAN": [{"eV_higher": 0.12, "net_spin_moment_mu_B": 0, "new_bonds_angstrom": {"Si86–O107": 1.84, "Si89–H210": 1.48, "O174–H209": 0.98}, "broken_bonds_angstrom": {"Si86–Si89": 3.16}}, {"eV_higher": 0.27, "net_spin_moment_mu_B": 0, "new_bonds_angstrom": {"Si89–H210": 1.64, "Ge103–H209": 1.68, "Si104–H210": 1.57, "Si105–H209": 1.61}, "broken_bonds_angstrom": {"Si89–Si104": 3.02, "Ge103–Si105": 3.17}}, {"eV_higher": 1.09, "net_spin_moment_mu_B": 0, "new_bonds_angstrom": {"O144–H209": 0.99, "O197–H210": 0.98}}, {"eV_higher": 1.18, "net_spin_moment_mu_B": 0, "new_bonds_angstrom": {"O107–H209": 0.99, "O196–H210": 0.98}}, {"eV_higher": 1.28, "net_spin_moment_mu_B": 0, "new_bonds_angstrom": {"O190–H210": 0.98, "O197–H209": 0.98}}]}, "charge +1": {"r²SCAN": [{"eV_higher": 0.77, "net_spin_moment_mu_B": 1, "new_bonds_angstrom": {"Si86–O107": 1.82, "Si89–H210": 1.48, "Si105–H209": 1.49}, "broken_bonds_angstrom": {"Si86–Si89": 3.17, "Ge103–Si105": 3.03}}, {"eV_higher": 1.11, "net_spin_moment_mu_B": 1, "new_bonds_angstrom": {"Si89–H210": 1.6, "Si104–H210": 1.59, "Si105–H209": 1.49}, "broken_bonds_angstrom": {"Si89–Si104": 3.06, "Ge103–Si105": 3.08}}, {"eV_higher": 1.39, "net_spin_moment_mu_B": 1, "new_bonds_angstrom": {"Si89–H210": 1.49, "Ge103–H209": 1.69, "Si105–H209": 1.6}, "broken_bonds_angstrom": {"Si86–Si89": 3.33, "Ge103–Si105": 3.16}}]}, "charge 0": {"r²SCAN": [{"eV_higher": 0.42, "net_spin_moment_mu_B": 0, "new_bonds_angstrom": {"Si89–H210": 1.49, "Si104–H209": 1.48}, "broken_bonds_angstrom": {"Si89–Si104": 3.49}}, {"eV_higher": 0.58, "net_spin_moment_mu_B": 0, "new_bonds_angstrom": {"Si89–H210": 1.49, "Si104–H209": 1.47}, "broken_bonds_angstrom": {"Si89–Si104": 3.14}}, {"eV_higher": 0.95, "net_spin_moment_mu_B": 0, "new_bonds_angstrom": {"Si89–H210": 1.5, "Ge95–Si96": 2.63, "Ge103–Si104": 2.31, "Ge103–H209": 1.54}, "broken_bonds_angstrom": {"Si89–Si104": 3.57, "Ge95–Ge103": 4.13, "Si96–Ge103": 3.57}}, {"eV_higher": 1.53, "net_spin_moment_mu_B": 0, "new_bonds_angstrom": {"Si104–H210": 1.47, "O196–H209": 0.97}, "broken_bonds_angstrom": {"Si104–O196": 2.81}}, {"eV_higher": 1.56, "net_spin_moment_mu_B": 0, "new_bonds_angstrom": {"Si86–O107": 1.82, "Si89–H210": 1.48, "Si105–H209": 1.5}, "broken_bonds_angstrom": {"Si86–Si89": 3.16}}, {"eV_higher": 1.69, "net_spin_moment_mu_B": 0, "new_bonds_angstrom": {"Si89–H210": 1.56, "Si104–H210": 1.66, "Si105–H209": 1.51}, "broken_bonds_angstrom": {"Si89–Si104": 2.96}}, {"eV_higher": 2.47, "net_spin_moment_mu_B": 0, "new_bonds_angstrom": {"Si89–H210": 1.55, "Ge103–H209": 1.7, "Si105–H209": 1.59}, "broken_bonds_angstrom": {"Si86–Si89": 2.72, "Ge103–Si105": 3.18}}]}}, "charges_tried_and_not_held_with_the_passivant": {"r²SCAN": {"+4": "a hole lay in the stack's own filled states, wholly or in part"}}, "run_times": ["r²SCAN relaxation in our DFT code, 40 runs (208 to 209 atoms): 37 to 507 s each on 16 vCPUs (AMD EPYC, AMD EPYC 9755, AMD EPYC 9R45, Intel Xeon, Intel Xeon 6975P-C, Intel Xeon Platinum 8488C).", "search of the defect's forms with the learned potential PET-MAD, 6 runs (208 to 210 atoms): 221 to 526 s each on 16 vCPUs (AMD EPYC, Intel Xeon).", "r²SCAN single point with a search for lower states in our DFT code, 10 runs (208 to 209 atoms): 89 to 326 s each on 16 vCPUs (AMD EPYC, AMD EPYC 9R45, Intel Xeon, Intel Xeon 6975P-C).", "r²SCAN rough single points on the proposed forms in our DFT code, 14 runs (208 to 210 atoms): 49 to 177 s each on 16 vCPUs (AMD EPYC, AMD EPYC 9755, Intel Xeon, Intel Xeon 6975P-C, Intel Xeon Platinum 8488C).", "relaxations with a learned potential, and not DFT, 16 runs (208 to 210 atoms): 5 to 13 s each on one shared H100.", "HSE06 relaxation in our DFT code, 9 runs (208 to 209 atoms): 219 to 1,357 s each on 16 vCPUs (AMD EPYC, AMD EPYC 9755, AMD EPYC 9R45, Intel Xeon, Intel Xeon 6975P-C).", "HSE06 single point with a search for lower states in our DFT code, 4 runs (208 to 210 atoms): 29 to 34 s each on one H100.", "HSE06 relaxation in our DFT code, 3 runs (208 atoms): 15 to 25 s each on one H200.", "HSE06 single point with a search for lower states in our DFT code, 3 runs (208 atoms): 27 to 33 s each on one H200.", "HISS single point with a search for lower states in our DFT code, 4 runs (208 atoms): 42 to 58 s each on one H200.", "TASK single point with a search for lower states in our DFT code, 4 runs (208 atoms): 90 to 202 s each on 16 vCPUs (AMD EPYC, Intel Xeon).", "r²SCAN relaxation in our DFT code, 38 runs (208 to 210 atoms): 10 to 23 s each on one H100.", "r²SCAN single point with a search for lower states in our DFT code, 4 runs (210 atoms): 11 to 19 s each on one H100.", "HSE06 relaxation in our DFT code, 4 runs (210 atoms): 14 to 22 s each on one H100.", "HISS single point with a search for lower states in our DFT code, 3 runs (210 atoms): 43 to 45 s each on one H100.", "TASK single point with a search for lower states in our DFT code, 3 runs (210 atoms): 11 to 12 s each on one H100.", "r²SCAN displacements of hydrogen in our DFT code (210 atoms): 669 s on 16 vCPUs (AMD EPYC 9755).", "HSE06 single point with a search for lower states in our DFT code, 3 runs (209 atoms): 539 to 1,024 s each on 32 vCPUs (AMD EPYC 9755, Intel Xeon)."]}